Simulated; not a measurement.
{"material": "amorphous SiO₂/largely crystalline HfO₂ with an oxide layer of 75% Gd and 25% Li", "family": "dipole layers between amorphous silica and largely crystalline hafnia", "design": {"dopant": "Gd", "codopant": "Li", "share": 25}, "added_cations_1e14_per_cm2": {"Gd": 5.44, "Li": 1.81}, "method": "Learned potentials made this structure. NEP89 quenched the two films, and PET-MAD relaxed them, and then, with every mass set to 25 u, melted the middle of the stack at 5000 K, held it at 3200 K for 4.5 ps, cooled it to 1400 K in 9 ps and then to 100 K, and relaxed it. r²SCAN in VASP at 420 eV (PAW, Γ point, dipole correction) then relaxed it for up to 12 steps, towards 0.12 eV/Å. Atoms tagged 0 stayed where the potentials put them, and those tagged 2 moved as one body. A threshold shift is the vacuum step of a blank, which is the same stack with a layer of HfO₂, less this stack's. The learned potential is poor for open 4f shells, so it melted Y in place of Gd, and only the DFT relaxation tells the two apart. There Gd is trivalent, with its 4f electrons held in the core, so their levels are left out of the gap. Our DFT code has no PAW file of Eu, Gd or Yb with 4f in the core, so VASP calculated these cells. The undoped ones are our DFT code's.", "check_against_measurements": "This method missed its check: for six elements, differences between mean shifts were 0.32 V off, where 0.25 was allowed and predicting no change gives 0.44. That supports a large change's direction, and not its size. The other quantities are unchecked. Measured with Gd alone, in other stacks: about −0.35 V from a cap of unknown dose, though +0.11 V without the gate's silicon overlayer (Caraveo-Frescas et al., Applied Physics Letters, 2012). No measured shift was compared for Li.", "limits": "There is no silicon channel, gate metal or fixed charge, and the layer was put at the interface by hand. The potentials have no explicit long-range electrostatics. PET-MAD's energies favour large dipoles more than r²SCAN's do, so it probably exaggerates differences between layers. The slab's free faces can set its gap. The melt's height is fixed by an assumed volume for each oxide, which the added thickness mostly repeats.", "note": "This is one small glass. Its step scatters from glass to glass by 0.6 to 1.2 V, depending on the layer, so only the mean of many is a prediction. A state's shares are of its weight inside VASP's PAW spheres, and another division would give other shares.", "zero_of_the_shifts": "The blank only adds HfO₂ to HfO₂, which should shift nothing, yet its vacuum step lies 0.26 ± 0.05 V from that of the stack with no layer, for an unknown cause. So the zero of these shifts is unsure by about that much, and those from the blank were mostly more negative than the measured ones.", "threshold_shift_of_all_cells_V": {"mean": -0.629, "standard_error": 0.085, "cells": 126, "mean_from_the_stack_with_no_layer": -0.366}, "r2SCAN": {"vacuum_step_hafnia_less_silica_eV": -0.59, "slab_gap_eV": 3.873, "highest_filled_state_shares": {"Si": 0.0, "O": 0.94, "Hf": 0.06, "Gd": 0.0, "Li": 0.0}, "lowest_empty_state_shares": {"Si": 0.02, "O": 0.25, "Hf": 0.2, "Gd": 0.51, "Li": 0.02}, "threshold_shift_V": -0.806, "largest_force_left_eV_per_angstrom": 0.093, "dopants": {"Gd": {"effective_coordination_number": 5.19, "oxygen_bond_angstrom": 2.301, "share_of_its_oxygens_on_Si": 0.33, "share_of_its_oxygens_on_Hf": 0.75}, "Li": {"effective_coordination_number": 2.78, "oxygen_bond_angstrom": 1.908, "share_of_its_oxygens_on_Si": 0.83, "share_of_its_oxygens_on_Hf": 0.5}}, "Si_O_Si_bridges": 43, "oxygens_on_one_Si": 10, "O_O_bonds": 0}, "structure_from_the_learned_potentials": {"cell_angstrom": [10.5, 10.5, 29.0], "elements": "Si O O Si O O O O O O O O O O Si O O O O Si O Si O Si O O O Si O O Si O Si Si O O O O O Si O O Si Si Si Si Si O O O O O O Si Si O O O Si Si Si Si O O O O O O Si Si O O O O Hf O O Hf Hf O O Hf O O O O O Hf Hf O O Hf Hf O O Hf O O O O O Hf O O O Hf Hf Hf O O Hf O O O Hf O O O O O O O O Hf O Hf Hf Hf Hf O O O O O O O O Hf Hf Hf Hf O O O Gd O O Gd Gd O Gd Gd O O O O O O O Li Gd Li", "tags": "100111110011010010000000101011011001100100010100000110010011110011111001221221222221111112221121211121212221121212221122112211212111221212221111111111111111111111", "positions_angstrom": [[5.453, 5.232, 10.022], [6.033, 1.217, 6.42], [3.886, 8.082, 8.736], [3.163, 3.248, 11.179], [0.52, 1.294, 12.332], [0.344, 5.812, 12.684], [10.204, 0.342, 9.937], [7.665, 2.216, 11.352], [4.447, 2.524, 8.146], [1.002, 2.716, 5.383], [3.792, 2.515, 12.452], [7.624, 5.57, 14.775], [8.086, 0.843, 8.105], [1.56, 7.733, 9.912], [3.244, 1.565, 8.676], [6.092, 9.52, 7.952], [1.791, 4.078, 11.647], [9.304, 9.105, 8.155], [6.905, 5.936, 6.148], [1.547, 9.244, 5.987], [5.449, 5.414, 8.399], [9.769, 4.477, 8.616], [0.288, 3.91, 7.515], [2.596, 6.413, 6.11], [5.855, 0.738, 12.275], [10.462, 9.365, 5.708], [7.766, 10.231, 10.443], [6.982, 0.121, 7.122], [5.66, 8.167, 12.895], [4.216, 4.31, 10.546], [2.14, 1.703, 5.998], [9.297, 4.14, 11.821], [4.871, 8.025, 11.52], [4.805, 9.402, 8.923], [7.857, 9.764, 6.054], [8.879, 3.351, 9.348], [3.238, 7.992, 11.916], [8.753, 5.523, 7.925], [1.642, 5.239, 5.512], [2.32, 3.82, 16.101], [5.622, 3.816, 6.247], [9.032, 7.354, 6.091], [8.516, 5.862, 6.361], [7.406, 0.679, 11.767], [4.952, 2.414, 6.596], [0.652, 0.144, 11.263], [9.152, 8.893, 6.519], [4.192, 6.049, 6.09], [2.104, 0.169, 5.446], [2.278, 7.878, 5.405], [9.487, 4.816, 5.5], [2.734, 2.175, 10.067], [0.541, 9.08, 11.966], [5.515, 5.344, 6.763], [2.284, 7.912, 8.487], [5.174, 9.261, 10.493], [2.138, 6.531, 7.665], [2.01, 1.713, 7.634], [8.853, 10.354, 9.189], [1.934, 8.655, 11.199], [0.306, 4.797, 11.417], [8.12, 3.592, 10.753], [3.814, 0.082, 8.514], [1.738, 9.137, 7.59], [0.138, 5.157, 9.851], [3.907, 3.614, 16.532], [5.281, 6.647, 10.766], [4.87, 10.249, 16.561], [4.855, 1.556, 13.315], [0.465, 4.179, 5.925], [3.65, 2.209, 5.648], [8.327, 0.218, 13.002], [7.321, 10.073, 23.551], [2.073, 3.062, 23.568], [7.475, 4.813, 19.39], [2.073, 10.066, 23.556], [4.516, 6.559, 23.617], [1.899, 8.278, 19.332], [5.945, 3.062, 22.076], [9.76, 3.066, 23.614], [7.32, 3.069, 23.544], [0.7, 10.067, 22.084], [9.762, 6.569, 23.608], [6.039, 8.294, 17.808], [6.287, 1.54, 17.792], [8.522, 0.108, 18.526], [2.648, 10.032, 18.209], [4.904, 3.052, 18.315], [4.829, 6.535, 18.206], [2.073, 6.569, 23.567], [4.516, 3.056, 23.612], [0.702, 3.068, 22.093], [1.947, 4.862, 19.352], [0.54, 1.375, 17.898], [10.086, 4.816, 21.799], [4.731, 9.761, 18.511], [2.109, 8.314, 21.604], [0.827, 9.97, 19.955], [3.917, 8.069, 19.302], [5.953, 10.382, 19.944], [7.357, 8.316, 21.599], [7.219, 10.354, 16.638], [10.084, 8.318, 21.793], [1.007, 6.53, 19.959], [2.112, 4.819, 21.611], [8.615, 8.317, 23.181], [3.365, 1.309, 23.189], [7.418, 1.353, 19.511], [2.62, 6.524, 17.86], [7.359, 4.824, 21.595], [1.799, 1.212, 19.445], [4.516, 10.059, 23.615], [10.141, 6.496, 15.531], [9.762, 10.067, 23.607], [8.612, 1.317, 23.178], [7.356, 1.317, 21.593], [6.882, 9.113, 15.143], [2.204, 5.198, 15.193], [10.084, 1.32, 21.794], [4.829, 1.31, 21.793], [0.673, 8.263, 17.662], [3.892, 4.704, 19.101], [4.834, 4.813, 21.802], [3.365, 8.309, 23.19], [8.56, 3.025, 19.057], [1.547, 7.026, 16.222], [8.612, 4.816, 23.181], [10.202, 10.04, 17.348], [5.947, 10.062, 22.082], [1.088, 3.106, 19.934], [3.635, 1.705, 18.93], [1.839, 2.427, 15.467], [2.109, 1.321, 21.605], [4.833, 8.31, 21.799], [6.124, 3.113, 19.953], [7.322, 6.568, 23.56], [8.694, 1.115, 16.133], [0.703, 6.567, 22.09], [5.951, 6.563, 22.087], [3.368, 4.81, 23.195], [9.488, 5.22, 14.212], [6.219, 4.627, 17.637], [8.699, 8.9, 16.782], [8.682, 5.661, 18.112], [2.686, 0.368, 15.842], [0.548, 10.359, 15.553], [4.016, 0.392, 14.093], [5.758, 4.471, 15.39], [9.803, 3.047, 17.266], [9.72, 3.468, 14.989], [7.825, 7.008, 16.612], [4.839, 8.548, 14.914], [2.173, 10.21, 10.71], [6.094, 6.264, 19.792], [1.35, 4.154, 17.434], [5.633, 2.631, 14.254], [6.884, 4.614, 10.548], [2.653, 8.396, 15.431], [5.145, 6.524, 16.092], [2.083, 5.296, 13.307], [9.927, 1.228, 14.204], [7.347, 9.083, 13.398]]}, "structure_after_r2SCAN": {"cell_angstrom": [10.5, 10.5, 29.0], "elements": "Si O O Si O O O O O O O O O O Si O O O O Si O Si O Si O O O Si O O Si O Si Si O O O O O Si O O Si Si Si Si Si O O O O O O Si Si O O O Si Si Si Si O O O O O O Si Si O O O O Hf O O Hf Hf O O Hf O O O O O Hf Hf O O Hf Hf O O Hf O O O O O Hf O O O Hf Hf Hf O O Hf O O O Hf O O O O O O O O Hf O Hf Hf Hf Hf O O O O O O O O Hf Hf Hf Hf O O O Gd O O Gd Gd O Gd Gd O O O O O O O Li Gd Li", "tags": "100111110011010010000000101011011001100100010100000110010011110011111001221221222221111112221121211121212221121212221122112211212111221212221111111111111111111111", "positions_angstrom": [[5.453, 5.206, 10.011], [6.033, 1.217, 6.42], [3.886, 8.082, 8.736], [3.167, 3.24, 11.172], [0.585, 1.383, 12.207], [0.374, 5.893, 12.588], [10.242, 0.354, 9.881], [7.723, 2.207, 11.358], [4.447, 2.524, 8.146], [1.002, 2.716, 5.383], [3.836, 2.53, 12.436], [7.615, 5.627, 14.562], [8.086, 0.843, 8.105], [1.57, 7.735, 9.919], [3.244, 1.565, 8.676], [6.092, 9.52, 7.952], [1.81, 4.099, 11.612], [9.304, 9.105, 8.155], [6.905, 5.936, 6.148], [1.547, 9.244, 5.987], [5.449, 5.414, 8.399], [9.769, 4.477, 8.616], [0.288, 3.91, 7.515], [2.596, 6.413, 6.11], [5.869, 0.714, 12.16], [10.462, 9.365, 5.708], [7.805, 10.214, 10.422], [6.982, 0.121, 7.122], [5.736, 8.114, 12.815], [4.22, 4.289, 10.522], [2.14, 1.703, 5.998], [9.319, 4.184, 11.797], [4.892, 8.004, 11.482], [4.805, 9.402, 8.923], [7.857, 9.764, 6.054], [8.889, 3.345, 9.344], [3.261, 7.992, 11.911], [8.753, 5.523, 7.925], [1.642, 5.239, 5.512], [2.294, 3.789, 15.892], [5.622, 3.816, 6.247], [9.032, 7.354, 6.091], [8.516, 5.862, 6.361], [7.443, 0.663, 11.743], [4.952, 2.414, 6.596], [0.7, 0.181, 11.202], [9.152, 8.893, 6.519], [4.192, 6.049, 6.09], [2.104, 0.169, 5.446], [2.278, 7.878, 5.405], [9.487, 4.816, 5.5], [2.733, 2.168, 10.063], [0.568, 9.137, 11.952], [5.515, 5.344, 6.763], [2.284, 7.912, 8.487], [5.194, 9.247, 10.476], [2.138, 6.531, 7.665], [2.01, 1.713, 7.634], [8.876, 10.358, 9.175], [1.954, 8.667, 11.199], [0.338, 4.828, 11.373], [8.137, 3.589, 10.754], [3.814, 0.082, 8.514], [1.738, 9.137, 7.59], [0.149, 5.176, 9.814], [3.874, 3.509, 16.308], [5.259, 6.619, 10.736], [4.871, 10.225, 16.4], [4.869, 1.479, 13.23], [0.465, 4.179, 5.925], [3.65, 2.209, 5.648], [8.373, 0.201, 12.96], [7.33, 10.022, 23.326], [2.082, 3.011, 23.343], [7.456, 4.711, 19.19], [2.082, 10.016, 23.331], [4.526, 6.508, 23.392], [1.921, 8.222, 19.153], [5.955, 3.011, 21.852], [9.77, 3.015, 23.389], [7.33, 3.018, 23.319], [0.71, 10.016, 21.86], [9.771, 6.518, 23.383], [6.022, 8.231, 17.605], [6.291, 1.484, 17.61], [8.541, 0.077, 18.381], [2.67, 9.955, 18.067], [4.9, 2.986, 18.08], [4.808, 6.484, 18.027], [2.082, 6.518, 23.342], [4.526, 3.006, 23.387], [0.712, 3.017, 21.868], [1.974, 4.818, 19.167], [0.579, 1.341, 17.706], [10.095, 4.766, 21.574], [4.749, 9.693, 18.316], [2.118, 8.264, 21.38], [0.823, 9.926, 19.731], [3.935, 8.004, 19.114], [5.953, 10.321, 19.742], [7.366, 8.265, 21.375], [7.257, 10.392, 16.446], [10.093, 8.267, 21.568], [1.017, 6.474, 19.757], [2.121, 4.768, 21.387], [8.624, 8.266, 22.957], [3.374, 1.258, 22.965], [7.403, 1.303, 19.322], [2.618, 6.493, 17.704], [7.368, 4.774, 21.37], [1.805, 1.173, 19.25], [4.525, 10.008, 23.39], [10.13, 6.51, 15.392], [9.771, 10.016, 23.382], [8.621, 1.266, 22.954], [7.365, 1.267, 21.368], [6.902, 9.128, 14.996], [2.208, 5.192, 15.026], [10.094, 1.269, 21.57], [4.838, 1.259, 21.568], [0.66, 8.206, 17.518], [3.904, 4.638, 18.864], [4.844, 4.762, 21.577], [3.374, 8.258, 22.965], [8.557, 2.956, 18.993], [1.528, 6.997, 16.086], [8.622, 4.766, 22.957], [10.219, 9.996, 17.26], [5.956, 10.012, 21.857], [1.095, 3.068, 19.72], [3.61, 1.656, 18.653], [1.737, 2.426, 15.235], [2.118, 1.271, 21.38], [4.842, 8.26, 21.574], [6.089, 3.06, 19.739], [7.332, 6.517, 23.336], [8.701, 1.18, 16.017], [0.712, 6.517, 21.865], [5.961, 6.512, 21.862], [3.377, 4.759, 22.97], [9.472, 5.26, 14.064], [6.237, 4.497, 17.42], [8.707, 8.93, 16.604], [8.709, 5.45, 17.87], [2.678, 0.373, 15.743], [0.537, 10.318, 15.458], [3.984, 0.313, 13.934], [5.796, 4.424, 15.194], [9.781, 3.093, 17.165], [9.682, 3.537, 14.861], [7.847, 7.005, 16.472], [4.839, 8.508, 14.815], [2.219, 10.205, 10.671], [6.12, 6.201, 19.554], [1.374, 4.136, 17.25], [5.714, 2.465, 14.202], [6.878, 4.586, 10.552], [2.612, 8.366, 15.312], [5.117, 6.452, 15.953], [2.135, 5.448, 13.18], [10.02, 1.299, 14.142], [7.44, 9.003, 13.287]]}, "run_times": ["melt and quench of 2 cells with the learned potential PET-MAD, 64 runs (162 atoms): 2,185 to 7,418 s each on 4 vCPUs (AMD EPYC, Intel Xeon).", "r²SCAN relaxation in VASP, 126 runs (162 atoms): 1,263 to 5,955 s each on 16 vCPUs (AMD EPYC, Intel Xeon).", "HSE06 single point in VASP, 4 runs (162 atoms): 1,555 to 2,656 s each on 16 vCPUs (AMD EPYC)."]}